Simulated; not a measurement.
{"formula": "Zr2Te", "space_group": "C2/m", "property": "electric field gradients and quadrupole couplings", "method": {"name": "r²SCAN", "program": "dft", "known_error": "In our tests on 74 crystals, 83 quadrupole couplings of various elements lay typically 10% from the measured ones, and within 25% four times in five, though small ones can be far off."}, "notes": ["The gradients are for atoms at rest. Vzz is the tensor's principal value of largest size. A coupling is the size of eQVzz/h, for the isotope's tabulated quadrupole moment Q (Stone, IAEA, INDC(NDS)-0833, 2021). A site's number counts its element's sites in the structure's order.", "Spin–orbit coupling is left out, which can move the gradients at and beside Te. In our tests it moved some heavy elements' by next to nothing, and Bi's in Bi₂Se₃ by over half."], "caution": "Some of these results are doubtful; see the notes after them.", "structure": {"cell": {"a": 10.863, "b": 3.677, "c": 7.882, "beta": 117.05}, "sites": [["Zr", "4i", 0.0488, 0, 0.3282], ["Zr", "4i", 0.3584, 0, 0.9711], ["Te", "4i", 0.3273, 0, 0.3326]], "relaxed_in": "r²SCAN", "starting_structure": "a calculated one from the Alexandria database"}, "values": {"sites": {"Zr1": {"Vzz_1e21_V_per_m2": -8.21, "asymmetry": 0.94, "Vzz_axis": "towards a neighbouring Zr", "isotope": "91Zr", "quadrupole_coupling_size_MHz": 34.9, "highest_NQR_line_MHz": 9.33}, "Zr2": {"Vzz_1e21_V_per_m2": 2.86, "asymmetry": 0.71, "Vzz_axis": "at 63° to its shortest bond (to Zr)", "isotope": "91Zr", "quadrupole_coupling_size_MHz": 12.2, "highest_NQR_line_MHz": 3.38}, "Te": {"Vzz_1e21_V_per_m2": 5.46, "asymmetry": 0.31}}}, "ground_state": {"method": "r²SCAN", "program": "dft", "energy_above_hull_meV_per_atom": 94, "magnetic_order": "none"}, "notes_on_the_results": {"notes": ["At Te, a coarser mesh of k-points may change the gradient by up to a quarter, or by 0.04 × 10²¹ V/m² where it is small.", "Where the asymmetry is near 1, Vzz's sign and axis say little.", "The remaining notes are on the crystal's structure and ground state.", "The crystal lies 94 meV per atom above another structure of this formula, one built by analogy with a form of Zr₂Se, in space group Pnnm.", "Another structure of this formula, one from the Materials Project in space group Pnma, lies 92 meV per atom below the crystal."]}, "run_times": {"this_property": ["r²SCAN single point with electric field gradients, 2 runs (6 atoms): 7 s (1,470 k-points) and 13 s (2,904 k-points) on 16 vCPUs (AMD EPYC)."]}}